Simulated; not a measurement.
{"formula": "DyNi4As2", "space_group": "P4_2/mnm", "property": "electric field gradients and quadrupole couplings", "method": {"name": "r²SCAN", "program": "our DFT code", "known_error": "In our tests on 74 crystals, 83 quadrupole couplings of various elements lay typically 10% from the measured ones, and within 25% four times in five, though small ones can be far off."}, "notes": ["The gradients are for atoms at rest. Vzz is the tensor's principal value of largest size. A coupling is the size of eQVzz/h, for the isotope's tabulated quadrupole moment Q (Stone, IAEA, INDC(NDS)-0833, 2021).", "The gradient at Ni is less sure than the known error says. In our repeats of gradients over 0.3 × 10²¹ V/m² that passed our other checks, our DFT code's and VASP's sizes differed by over a quarter at 17 of 48 sites of Ni and 12 of 44 of Ir, against 4% of all others.", "In our tests on five metals of lanthanides with 4f in the core, each relaxed in both codes, our DFT code's and VASP's gradients at atoms other than the lanthanide and Pt differed by up to a quarter, and small ones and their asymmetries by more.", "Any hyperfine field from the 4f moments of Dy is left out.", "The remaining notes are on the crystal's structure and ground state.", "Dy is calculated as trivalent, with its 4f electrons held in the core, so their moment and levels are left out. Its PAW file is pslibrary's, regenerated with an added f projector that was set by agreement with VASP."], "caution": "Some of these results are doubtful; see the notes after them.", "structure": {"cell": {"a": 7.201, "c": 3.73}, "sites": [["Dy", "2a", 0, 0, 0], ["Ni", "8i", 0.1538, 0.5876, 0], ["As", "4f", 0.2816, 0.2816, 0]], "relaxed_in": "r²SCAN", "starting_structure": "a calculated one from the Materials Project"}, "values": {"sites": {"Dy": {"Vzz_1e21_V_per_m2": null}, "Ni": {"Vzz_1e21_V_per_m2": -1.62, "asymmetry": 0.03, "isotope": "61Ni", "quadrupole_coupling_size_MHz": 6.34, "highest_NQR_line_MHz": 3.17}, "As": {"Vzz_1e21_V_per_m2": 6.95, "asymmetry": 0.76, "Vzz_axis": "at right angles to c", "isotope": "75As", "quadrupole_coupling_size_MHz": 52.3, "highest_NQR_line_MHz": 28.6}}}, "ground_state": {"method": "r²SCAN", "program": "our DFT code", "energy_above_hull_meV_per_atom": 5, "magnetic_order_without_4f_moments": "none"}, "notes_on_the_results": {"notes": ["In 10²¹ V/m², Vzz comes out as −5.27 (asymmetry 0.37) at Dy. That isn't given as a value, since the 4f electrons are frozen as a round shell, which leaves out their own gradient.", "By Löwdin's projections, As's p orbital along the axis of Vzz holds 1.26 electrons, and the two across it 1.33 each on average. These counts move charge from anions to cations, so they compare only between sites with like neighbours, and to about 0.03 electron. In our tests an imbalance of under 0.2 electron followed the gradient poorly.", "At Ni, a coarser mesh of k-points may change the gradient by up to a quarter, or by 0.04 × 10²¹ V/m² where it is small."]}, "run_times": {"this_property": ["Our DFT code, r²SCAN single point with electric field gradients (14 atoms, 980 k-points): 18 s on 16 vCPUs (AMD EPYC).", "Our DFT code, r²SCAN single point with electric field gradients (14 atoms, 448 k-points): 33 s on 4 vCPUs (AMD EPYC).", "Our DFT code, r²SCAN single point (14 atoms, 448 k-points): 51 s on 4 vCPUs (AMD EPYC).", "Together these used 10 vCPU-minutes."]}}